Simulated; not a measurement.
{"formula": "CaPdGaSn", "space_group": "R3m", "property": "electric field gradients and quadrupole couplings", "method": {"name": "r²SCAN", "program": "our DFT code", "known_error": "In our tests on 74 crystals, 83 quadrupole couplings of various elements lay typically 10% from the measured ones, and within 25% four times in five, though small ones can be far off."}, "notes": ["The gradients are for atoms at rest. Vzz is the tensor's principal value of largest size. A coupling is the size of eQVzz/h, for the isotope's tabulated quadrupole moment Q (Stone, IAEA, INDC(NDS)-0833, 2021).", "Spin–orbit coupling is left out, which can move the gradients at and beside Sn. In our tests it moved some heavy elements' by next to nothing, and Bi's in Bi₂Se₃ by over half.", "The gradient at Pd is what is left of large parts that cancel. In our repeats of gradients over 0.3 × 10²¹ V/m² that passed our other checks, our DFT code's and VASP's sizes differed by over a quarter at 3 of 36 sites of Pd and 12 of 55 of Pt."], "caution": "Some of these results are doubtful; see the notes after them.", "values": {"sites": {"Ca": {"Vzz_1e21_V_per_m2": -1.28, "asymmetry": 0.0, "isotope": "43Ca", "quadrupole_coupling_size_MHz": 1.26, "highest_NQR_line_MHz": 0.27}, "Pd": {"Vzz_1e21_V_per_m2": 3.57, "asymmetry": 0.0, "isotope": "105Pd", "quadrupole_coupling_size_MHz": 57.0, "highest_NQR_line_MHz": 17.1}, "Ga": {"Vzz_1e21_V_per_m2": 10.0, "asymmetry": 0.0, "Vzz_axis": "along c", "isotope": "69Ga", "quadrupole_coupling_size_MHz": 41.5, "highest_NQR_line_MHz": 20.7}, "Sn": {"Vzz_1e21_V_per_m2": 1.06, "asymmetry": 0.0}}}, "structure": {"cell": {"a": 4.362, "c": 16.608}, "sites": [["Ca", "3a", 0, 0, 0], ["Pd", "3a", 0, 0, 0.1961], ["Ga", "3a", 0, 0, 0.5559], ["Sn", "3a", 0, 0, 0.7933]], "relaxed_in": "r²SCAN", "starting_structure": "a calculated one from the Alexandria database"}, "ground_state": {"method": "r²SCAN", "program": "our DFT code", "energy_above_hull_meV_per_atom": 46, "magnetic_order": "none"}, "notes_on_the_results": {"notes": ["By Löwdin's projections, Ga's p orbital along the axis of Vzz holds 0.70 electrons, and the two across it 0.82 each on average. These counts move charge from anions to cations, so they compare only between sites with like neighbours, and to about 0.03 electron. In our tests an imbalance of under 0.2 electron followed the gradient poorly.", "At Ca, Pd and Sn, a coarser mesh of k-points may change the gradient by up to a quarter, or by 0.04 × 10²¹ V/m² where it is small."]}, "run_times": {"this_property": ["Our DFT code, r²SCAN single point with electric field gradients, 2 runs (4 atoms): 17 s (5,324 k-points) and 31 s (12,800 k-points) on 16 vCPUs (AMD EPYC).", "Our DFT code, r²SCAN single point (4 atoms, 2,560 k-points): 39 s on 4 vCPUs (AMD EPYC).", "Together these used 15 vCPU-minutes."]}}